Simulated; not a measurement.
{"formula": "HfCuSi2", "space_group": "P4/nmm", "property": "shifts of the vibrations at Γ with pressure", "method": {"name": "harmonic modes at Γ, from force constants by perturbation theory in r²SCAN, in cells with 2% less and more volume, with the shape and atoms relaxed", "program": "The DFT code, with our own scripts for the modes and their slopes", "known_error": "In our only test on a metal, Sb, the slope was nearly twice the measured one, while in 14 insulators without moments, half of 62 measured slopes, all under 10 cm⁻¹ per GPa, were met within 0.4."}, "notes": ["A Grüneisen parameter is −d ln ν/d ln V, and a slope is that times the frequency over the bulk modulus, both at zero pressure and 0 K.", "In our tests, two codes' Grüneisen parameters differed by up to 0.15 for lines above 170 cm⁻¹, and mostly by up to 0.4 for those from 90 to 150, and none under 90 was compared. For a line near 90 cm⁻¹ that pressure softens fast, they were −5.9 and −4.4.", "In our tests on 20 non-magnetic metals in r²SCAN, 1.5 times the k-points along each axis changed the highest line's Grüneisen parameter by 3% or less in 18, and by 10 and 14% in the other two.", "The k-points can move a metal's low modes far: in our tests a denser mesh raised one by half in one metal, and made a large imaginary one real in another.", "The values leave out spin–orbit coupling."], "caution": "Some of these results are doubtful; see the notes after them.", "structure": {"origin_choice": 2, "cell": {"a": 3.661, "c": 8.991}, "sites": [["Hf", "2c", 0.25, 0.25, 0.2662], ["Cu", "2a", 0.75, 0.25, 0], ["Si", "2b", 0.75, 0.25, 0.5], ["Si", "2c", 0.25, 0.25, 0.8299]], "relaxed_in": "r²SCAN", "starting_structure": "a calculated one from the Materials Project"}, "values": {"highest_mode_slope_cm-1_per_GPa": 4.0, "highest_mode_gruneisen_parameter": 1.59, "least_gruneisen_parameter_of_modes_from_50_cm-1": 1.12, "modes": [{"frequency_cm-1": 108, "symmetry": "Eg", "allowed_in": "Raman", "gruneisen_parameter": 1.6, "slope_cm-1_per_GPa": 1.2, "kinetic_energy_and_motion": "Hf 91%"}, {"frequency_cm-1": 135, "symmetry": "A2u", "allowed_in": "infrared", "gruneisen_parameter": 1.8, "slope_cm-1_per_GPa": 1.7, "kinetic_energy_and_motion": "Cu 47%, Hf 28%, Si 25%"}, {"frequency_cm-1": 137, "symmetry": "Eu", "allowed_in": "infrared", "gruneisen_parameter": 1.9, "slope_cm-1_per_GPa": 1.9, "kinetic_energy_and_motion": "Cu 69%, Hf 18%"}, {"frequency_cm-1": 148, "symmetry": "A1g", "allowed_in": "Raman", "gruneisen_parameter": 2.0, "slope_cm-1_per_GPa": 2.1, "kinetic_energy_and_motion": "Hf 99%"}, {"frequency_cm-1": 173, "symmetry": "B1g", "allowed_in": "Raman", "gruneisen_parameter": 1.87, "slope_cm-1_per_GPa": 2.3, "kinetic_energy_and_motion": "Cu 100%; stretches Cu–Si"}, {"frequency_cm-1": 187, "symmetry": "Eu", "allowed_in": "infrared", "gruneisen_parameter": 1.6, "slope_cm-1_per_GPa": 2.1, "kinetic_energy_and_motion": "Si 80%, Hf 17%"}, {"frequency_cm-1": 205, "symmetry": "Eg", "allowed_in": "Raman", "gruneisen_parameter": 1.82, "slope_cm-1_per_GPa": 2.6, "kinetic_energy_and_motion": "Cu 89%"}, {"frequency_cm-1": 257, "symmetry": "Eg", "allowed_in": "Raman", "gruneisen_parameter": 2.67, "slope_cm-1_per_GPa": 4.8, "kinetic_energy_and_motion": "Si 99%"}, {"frequency_cm-1": 274, "symmetry": "A2u", "allowed_in": "infrared", "gruneisen_parameter": 1.55, "slope_cm-1_per_GPa": 3.0, "kinetic_energy_and_motion": "Si 76%, Cu 19%; stretches Cu–Si"}, {"frequency_cm-1": 283, "symmetry": "A1g", "allowed_in": "Raman", "gruneisen_parameter": 1.12, "slope_cm-1_per_GPa": 2.2, "kinetic_energy_and_motion": "Si 99%; stretches Cu–Si"}, {"frequency_cm-1": 295, "symmetry": "B1g", "allowed_in": "Raman", "gruneisen_parameter": 1.31, "slope_cm-1_per_GPa": 2.7, "kinetic_energy_and_motion": "Si 100%"}, {"frequency_cm-1": 302, "symmetry": "A2u", "allowed_in": "infrared", "gruneisen_parameter": 1.42, "slope_cm-1_per_GPa": 3.0, "kinetic_energy_and_motion": "Si 81%; stretches Cu–Si"}, {"frequency_cm-1": 353, "symmetry": "Eu", "allowed_in": "infrared", "gruneisen_parameter": 1.58, "slope_cm-1_per_GPa": 4.0, "kinetic_energy_and_motion": "Si 88%; stretches Cu–Si"}, {"frequency_cm-1": 359, "symmetry": "Eg", "allowed_in": "Raman", "gruneisen_parameter": 1.59, "slope_cm-1_per_GPa": 4.0, "kinetic_energy_and_motion": "Si 87%; stretches Cu–Si"}], "bulk_modulus_GPa": 141, "percent_change_of_axes_for_1_percent_of_volume": {"a": 0.28, "c": 0.43}}, "ground_state": {"method": "r²SCAN", "program": "dft", "energy_above_hull_meV_per_atom": 8, "magnetic_order": "none"}, "notes_on_the_results": {"notes": ["If it's really a metal, free electrons largely hide the infrared lines.", "A separate calculation of its harmonic spectrum, by frozen waves, found no imaginary mode at its own wavevectors."]}, "run_times": {"this_property": ["r²SCAN relaxation in a fixed cell, 5 runs (8 atoms, 726 k-points): from 7 s (1 step) to 14 s (3 steps) on 16 vCPUs (AMD EPYC), summing to 53 s.", "r²SCAN DFPT Γ-point phonons with their ground state, 3 runs (8 atoms, 726 k-points): 4.6 to 4.8 min each on 16 vCPUs (AMD EPYC), summing to 14 min.", "Together these used 4.0 vCPU-hours."]}}